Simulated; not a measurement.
{"formula": "YMnInSe3", "space_group": "P2_1/m", "property": "effective masses", "method": {"name": "r²SCAN+rVV10 without spin–orbit coupling or phonons, as the bare bands' conductivity masses, averaged over each edge's carriers at 300 K", "program": "The DFT code and BoltzTraP2 26.3.1", "known_error": "We have no test on magnets, whose masses depend strongly on the functional."}, "notes": ["A carrier's mass is the harmonic mean over directions.", "The distance to the next band is the least at one k-point, among the states within 0.1 eV of the edge.", "Spin–orbit coupling on its heavy atoms can change the masses markedly.", "The moments are held in their order, which a real crystal may have lost at 300 K. Another order, even of nearly the same energy, can halve or double a heavy mass.", "Coordinates of k are in the reciprocal axes of the conventional cell.", "The remaining notes are on the crystal's structure and ground state.", "Without a U, the gap in r²SCAN+rVV10 of a compound with moments on an open d shell can be several times too narrow.", "r²SCAN+rVV10 can choose the wrong magnetic order, or give one to a crystal that really has none."], "values": {"electron_mass_mₑ": 1.0, "electron_masses_by_direction_mₑ": {"at 8° from the normal to the ab plane": 0.67, "at 8° from a": 1.3, "along b": 1.4}, "electron_density_of_states_mass_mₑ": 1.1, "effective_density_of_conduction_states_at_300_K_per_cm3": 2.9e+19, "conduction_bottom_at": "zone-boundary point k = (0, 0.5, 0)", "distance_to_the_next_conduction_band_of_its_spin_eV": 0.02, "hole_mass_mₑ": 0.9, "hole_masses_by_direction_mₑ": {"along b": 0.69, "along a": 0.96, "normal to the ab plane": 1.2}, "hole_density_of_states_mass_mₑ": 0.89, "effective_density_of_valence_states_at_300_K_per_cm3": 2.1e+19, "valence_top_at": "zone-boundary point k = (0.5, 0, −0.5)", "distance_to_the_next_valence_band_of_its_spin_eV": 0.39}, "structure": {"cell": {"a": 7.927, "b": 4.084, "c": 10.723, "beta": 107.77}, "sites": [["Y", "2e", 0.1992, 0.25, 0.1351], ["Mn", "2e", 0.5565, 0.25, 0.6052], ["In", "2e", 0.7919, 0.25, 0.2956], ["Se", "2e", 0.0561, 0.25, 0.8615], ["Se", "2e", 0.2684, 0.25, 0.425], ["Se", "2e", 0.5427, 0.25, 0.8348]], "relaxed_in": "r²SCAN+rVV10", "starting_structure": "a calculated one from the Open Quantum Materials Database"}, "ground_state": {"method": "r²SCAN+rVV10", "program": "dft", "energy_above_hull_meV_per_atom": 70, "magnetic_order": "antiferromagnetic"}, "run_times": {"this_property": ["r²SCAN+rVV10 single point with band energies, 5 runs (12 atoms, 120 k-points, spin-polarised): from 31 s (bands at 52 k-points) to 89 s (bands at 320 k-points) on 16 vCPUs, summing to 5.4 min.", "BoltzTraP2, band interpolation and Boltzmann transport (12 atoms, 10 bands, 564 irreducible k-points): 5 s on 4 vCPUs (AMD EPYC).", "Together these used 87 vCPU-minutes."]}}